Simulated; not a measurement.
{"material": "amorphous Si₅₄K₃₀B₈Na₈ oxide", "nominal_atomic_percent": {"B": 3.35, "K": 12.55, "Na": 3.35, "O": 58.16, "Si": 22.59}, "how_its_cells_were_made": "The learned potential PET-MAD-S 1.6 cooled 6 melts of about 99 atoms (starting temperature 3800 to 4500 K) at 100 to 120 K/ps, with its pressure corrected to DFT's, to 45% of their starting temperature, and then to 300 K in a few ps. VASP, in r²SCAN+rVV10 without spin, then relaxed each glass's atoms and volume at 0 K. Springs kept the hot anions from pairing. So fast a quench leaves more disorder than a real glass has, and the composition may really crystallise or unmix.", "caution": "Some of these results are doubtful; see the notes after them.", "cell": "Number 6 of 6. One cell's values scatter about the glass's.", "atoms_in_the_cell": {"B": 3, "K": 12, "Na": 3, "O": 56, "Si": 22}, "structure": {"method": "A learned potential's quench, last relaxed in r²SCAN+rVV10 by our DFT code.", "cubic_cell_side_angstrom": 11.643, "positions_angstrom": {"B": [[7.13, 9.73, 8.65], [10.69, 1.44, 7.4], [10.9, 10.61, 7.36]], "K": [[11.38, 4.91, 2.14], [7.72, 6.91, 4.13], [5.34, 9.82, 5.15], [1.13, 1.38, 3.15], [7.92, 0.55, 6.52], [2.24, 0.44, 8.59], [1.11, 7.98, 11.16], [6.62, 2.83, 10.27], [11.25, 3.18, 10.59], [5.08, 3.1, 6.76], [6.49, 6.13, 8.84], [8.28, 5.39, 0.84]], "Na": [[4.77, 9.35, 10.56], [9.09, 8.54, 11.42], [9.72, 11.45, 9.91]], "O": [[0.56, 3.4, 4.96], [4.28, 4.56, 8.79], [6.23, 9.96, 0.87], [9.97, 4.93, 8.79], [10.1, 10.48, 6.27], [9.9, 4.07, 6.27], [5.88, 0.95, 0.72], [2.3, 2.11, 6.63], [5.58, 0.81, 5.38], [9.97, 2.8, 3.87], [9.71, 7.97, 6.93], [11.09, 0.22, 7.95], [1.27, 4.58, 7.12], [7.44, 2.08, 4.02], [2.06, 1.35, 11.15], [3.65, 6.1, 10.99], [10.72, 5.63, 11.28], [2.99, 6.51, 6.61], [8.5, 6.73, 10.19], [0.98, 9.11, 4.22], [10.65, 0.85, 1.18], [4.47, 5.92, 1.82], [5.51, 8.21, 2.76], [8.17, 10.45, 8.67], [3.99, 2.79, 0.59], [7.79, 3.53, 7.88], [2.88, 7.95, 2.61], [6.04, 9.1, 8.69], [0.11, 7.7, 2.54], [3.45, 0.38, 1.49], [3.02, 4.29, 5.19], [11.5, 9.57, 8.0], [4.31, 6.55, 4.36], [2.93, 10.5, 10.85], [10.86, 7.4, 9.33], [10.68, 10.11, 11.46], [4.96, 1.99, 2.98], [5.57, 7.61, 0.22], [8.27, 11.61, 1.15], [6.4, 11.46, 3.05], [9.01, 1.7, 10.89], [6.05, 4.98, 11.44], [1.16, 11.04, 1.16], [7.9, 7.96, 1.63], [8.65, 2.57, 1.7], [2.06, 6.1, 9.11], [1.69, 6.41, 4.3], [10.78, 10.27, 2.53], [9.96, 8.6, 4.41], [0.58, 7.17, 7.15], [10.23, 2.39, 8.23], [7.73, 9.31, 5.68], [8.14, 4.62, 3.31], [1.4, 3.21, 1.3], [10.69, 1.57, 6.04], [2.31, 3.86, 10.49]], "Si": [[6.43, 8.4, 1.37], [3.03, 5.9, 5.12], [9.34, 3.8, 7.82], [11.15, 9.01, 3.42], [3.18, 5.07, 9.79], [4.3, 7.13, 2.84], [11.18, 10.93, 1.06], [9.13, 1.32, 0.76], [11.04, 7.98, 7.86], [2.4, 2.87, 0.14], [1.82, 3.47, 6.05], [9.94, 6.13, 9.97], [1.7, 6.08, 7.55], [6.72, 11.39, 1.46], [8.46, 3.1, 3.24], [9.26, 9.1, 5.83], [5.01, 6.02, 0.25], [4.56, 1.57, 1.47], [6.06, 1.2, 3.94], [10.66, 3.04, 5.3], [2.43, 11.55, 0.26], [1.51, 7.76, 3.43]]}}, "density": {"method": "The volume that VASP's r²SCAN+rVV10 gave after the learned potential's quench.", "known_error": "It was 4% from the measured density (root mean square) in 45 oxide glasses and dense films.", "g_per_cm3": 2.19}, "thermal_conductivity": {"method": "Calculated by the harmonic theory of Allen and Feldman, in r²SCAN+rVV10 without spin, by our plane-wave PAW DFT code. That relaxed the cell's atoms again at its volume, to 0.003 eV/Å, and found its force constants by perturbation theory, at 500 eV and Γ. They were interpolated to 4×4×4 wavevectors, with the long-ranged forces of the Born charges. A mode's diffusivity sums its couplings to the others by the heat flux, and we gave that sum's delta function a Gaussian's standard deviation of 1.3 meV, which is four spacings of the lower half of the modes. The modes have Bose–Einstein statistics, and the structure is frozen at every temperature. Anharmonicity, the long free paths of sound waves, any electrons' heat and a film's interfaces are left out.", "known_error": "It usually reads low, and it failed its check on films. For about 55 bulk oxide glasses at room temperature, it gave a median 0.8 of the measured value, and 0.65 to 1.1 for eight in ten. About a quarter of those were measured as diffusivities, which we multiplied by our own heat capacities. For 19 oxide and nitride films the median was 0.8 too, but that range was 0.5 to 1.6, and it predicted the changes between one laboratory's films no better than assuming none. In–Zn and In–Ga–Zn oxides read 0.45 to 0.75, and no oxide of Hf or Zr could be checked. Other temperatures are nearly unchecked, and the cold values can be much lower still, as Si₃N₄'s was at 100 K.", "at_300_k_w_per_m_k": 0.554, "along_x_y_and_z_at_300_k_w_per_m_k": [0.553, 0.591, 0.52], "by_temperature_w_per_m_k": {"100 K": 0.336, "150 K": 0.421, "200 K": 0.479, "250 K": 0.522, "300 K": 0.554, "400 K": 0.601, "500 K": 0.632, "600 K": 0.652}}, "dielectric_response": {"method": "Perturbation theory in r²SCAN+rVV10 by our DFT code, on a shifted 2×2×2 mesh, with the ions' part from the harmonic modes at Γ. One soft mode can dominate that part in a cell.", "known_error": "These weren't themselves checked against measurements. In 356 oxide cells both constants were a median 2% above those of a method in VASP, whose static constant erred by about 25% against measured oxides. That one was 1.6 to 1.8 times too high for five of nine films with much La or Zr, and only 0.4 to 0.6 of the four highest measured constants, those of Nb₂O₅, SrTa₂O₆, LaLuO₃ and a bismuth borate.", "electronic_dielectric_constant": 2.14, "static_dielectric_constant": 6.24, "mean_born_charges_e": {"B": 1.83, "K": 1.15, "Na": 1.04, "O": -1.55, "Si": 2.93}}, "notes_on_the_results": {"caution": ["In this cell, as last relaxed in r²SCAN+rVV10 by our DFT code, boron has only two neighbours within 2 Å at 1 of 3 sites. The learned potential's fast quench often leaves such atoms, which a real glass needn't have. In r²SCAN+rVV10, cells with them typically have a harmonic mode at 1,800 to 2,100 cm⁻¹, which cells without them lack."]}, "run_times": ["r²SCAN+rVV10 relaxation, perturbation theory with a field and Allen–Feldman sums in our DFT code (96 atoms): 433 s on 16 vCPUs (AMD EPYC)."]}